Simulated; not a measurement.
{"formula": "GaAl3P4", "space_group": "P-43m", "property": "point defect", "of": {"defect": "Ce on Ga's site"}, "method": {"name": "r²SCAN supercell at one k-point, searched from several starting structures in PBEsol, corrected for its size, and set against HSE06's band edges, with the energies of the states that are stable or nearly so from a larger supercell of 96 atoms", "program": "VASP 6.6.1, with our DFT code for the band edges and the permittivity, and pydefect 0.10.1 for the correction", "known_error": "Levels of a 4f shell weren't checked against measurement, but in r²SCAN Eu's lay 1.1 and 2.9 eV nearer the valence band, in two crystals, than an empirical model of spectra puts them; formation energies were 0.5 eV off for Schottky and Frenkel pairs, nearly all in halides, and a like calculation of neutral oxygen vacancies was 0.8 eV off; those tests had no larger supercell."}, "notes": ["Charges from +2 to −1 were calculated, in a supercell of 48 atoms whose images lie 9.5 Å apart. There, at one mean-value k-point, away from Γ, VASP relaxed ten defect structures with PBEsol, and then, with r²SCAN, the best at each charge that the defect held. A relaxation stops, often at its first step in the second functional, once it is predicted to gain under 4 meV more in the first or 8 meV in the second, and that gain is counted. One that runs out of steps may have up to 50 meV left. The size correction (after Kumagai and Oba) uses a static permittivity of 10.0.", "Where Ce has a partly filled d or f shell, its levels are less sure, since r²SCAN misplaces such a shell. Spin–orbit coupling is left out, though it is strong in the f shell of Ce.", "Only the nearest neighbours are listed, so longer bonds may be left out.", "The remaining notes are on the crystal's structure and ground state.", "The gap in r²SCAN is typically 20 to 30% too narrow, by our tests."], "caution": "Some of these results are doubtful; see the notes after them.", "structure": {"cell": {"a": 5.474}, "sites": [["Ga", "1a", 0, 0, 0], ["Al", "3c", 0, 0.5, 0.5], ["P", "4e", 0.2502, 0.2502, 0.2502]], "relaxed_in": "r²SCAN", "starting_structure": "an ordered model of a disordered alloy, made by putting other elements into a structure from the Materials Project or the Crystallography Open Database and relaxing it with the learned potential PET-OMat"}, "values": {"host_band_gap_eV": 2.31, "stable_charges": [1, 0], "further_charges_may_be_stable": true, "transition_levels": [{"charges": "+1/0", "above_valence_band_eV": 0.58, "below_conduction_band_eV": 1.73}], "formation_energy_with_fermi_level_at_valence_band_top_eV": {"+1": 2.11, "0": 2.69, "-1": 5.32}, "formation_energy_with_fermi_level_in_mid_gap_eV": 2.69, "growth_for_these_energies": {"favours_the_defect": "most", "chemical_potentials_from_elements_at_0_K_eV": {"Ce": -3.44, "Ga": -0.95}, "in_equilibrium_with": ["solid AlP from the Materials Project", "solid CeP from the Materials Project"]}, "unpaired_electrons": {"+1": 0, "0": 1}, "capture_of_a_carrier": {"charge_before": 1, "captures": "electron", "zero_phonon_line_eV": 1.73, "relaxation_energy_eV": 0.2, "mean_phonon_energy_meV": 44, "huang_rhys_factor": null, "classical_barrier_to_nonradiative_capture_eV": null, "emission_peak_if_radiative_eV": 1.54, "emission_width_at_300_K_eV": 0.26}}, "ground_state": {"method": "r²SCAN", "program": "our DFT code", "energy_above_hull_meV_per_atom": 3, "magnetic_order": "none"}, "notes_on_the_results": {"notes": ["Aligned by the mean electrostatic potential, HSE06's valence-band top lies 0.30 eV below r²SCAN's, and its conduction-band bottom 0.07 eV above r²SCAN's, whose gap is 1.94 eV with the supercell's settings. Unless it is said below, a deep level stays put while those edges move, so its depth changes by that edge's shift.", "With r²SCAN, VASP also relaxed the states that are stable or nearly so in a larger supercell, of 96 atoms whose images lie 13.4 Å apart, and corrected them likewise. That changed their energies by 0.00 eV at +1 and +0.05 eV at 0. The results include those changes, while the structures, the relaxation that follows a capture and the energy of any state that wasn't run there are the first cell's. Counting from the valence-band top, the first cell alone gave (+1/0) at 0.53 eV.", "Not every state passed its checks in the larger supercell: at a charge of +2, a carrier that was held in the first cell didn't stay localised there. So that cell gives no settled energy at a charge of +2. Any figure for that charge is only rough, and takes its change from the nearest states that passed, as 0.00 eV at +2.", "No negative state was found to be stable in the gap (though the crossing (0/−1) lies only 0.31 eV inside the conduction band).", "At a charge of +1, it has 4 P at 2.64 to 2.68 Å, where Ga had 4 P at 2.37 Å. At a charge of 0, with one unpaired electron and 96% of the atoms' spin on one Ce, it has 4 P at 2.73 Å, where Ga had 4 P at 2.37 Å.", "These energies put the crystal 3 meV per atom above its competing phases of other formulas, which is within the functional's error, so it is taken as level with them, which narrows the chemical potentials' range or fixes them.", "At a charge of +1 the defect can capture an electron from the conduction-band bottom, which frees 1.73 eV. The atoms then move, by 1.1 amu^½ Å in mass-weighted distance, and give 0.20 eV to phonons, so the emission peaks at 1.54 eV. Of that relaxation, 0.05 eV is the correction for the cell's size, mostly for the ions' polarisation beyond it. The motion and its forces are only those within the cell. By the forces that set off that motion, the phonons' mean energy is 44 meV. That makes the band 0.22 eV wide at half its height in the cold, and 0.26 eV at 300 K. The classical barrier to capture and the Huang–Rhys factor are too sensitive to the small forces that were left on the initial structure to be given. Any error in HSE06's gap passes into these energies. Stiff modes rule the phonons' mean energy, so a Huang–Rhys factor made from it would be a lower bound. This isn't the light of a transition within Ce's own d or f shells, which wasn't calculated. In our tests in GaN, this method's emission peaks were 0.15 to 0.9 eV too low.", "This method gives each carrier all of its band edge's move from r²SCAN to HSE06, or none of it, though a carrier may really take a part. Carriers that several atoms near the defect share, or that spread widely only in the larger supercell, are given none, which may leave the calculated state too low at a charge of +2. So the energy at a charge of +2 turns on that, and isn't settled.", "These numbers aren't settled, and are only for information. With the Fermi level at the valence-band top, the formation energy came out at 2.41 eV at a charge of +2."]}, "run_times": {"this_property": ["Our DFT code, r²SCAN single point (8 atoms, 54 k-points): 3 s on 4 vCPUs (AMD EPYC 9R45).", "Our DFT code, HSE06 single point with band energies (8 atoms, 54 k-points, bands at 1 k-point): 11 s on 16 vCPUs (AMD EPYC).", "Our DFT code, r²SCAN single point with band energies (8 atoms, 108 k-points, bands at 4 k-points): 4 s on 4 vCPUs (AMD EPYC).", "Our DFT code, r²SCAN DFPT Γ-point phonons, permittivity and Born charges with their ground state (8 atoms, 5×5×5 k-mesh, 5×5×5 k-mesh for the density and further k-points of its own for the field's response): 39 s on 4 vCPUs (Intel Xeon 6975P-C).", "pydefect, finite-size charge corrections, 14 runs: 2 to 3 s each on 4 vCPUs, summing to 32 s.", "Its runs, timed or not, include those on the perfect crystal, and any on an element, but not those behind its hull of competing phases."]}}